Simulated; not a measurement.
{"formula": "Cu2HgSiSe2S2", "space_group": "Fmm2", "property": "point defect", "of": {"defect": "Si vacancy"}, "method": {"name": "HSE06 supercell at one k-point, with the atoms held where r²SCAN left them after a search in PBEsol, and corrected for its size", "program": "VASP 6.6.1, with our DFT code for the band gap and the permittivities, and pydefect 0.10.1 for the correction"}, "notes": ["Charges from +4 to −4 were calculated, in a supercell of 48 atoms whose images lie 10.3 Å apart. There, at one mean-value k-point, away from Γ, VASP relaxed 58 defect structures with PBEsol, and then, with r²SCAN, the best at each charge that the defect held. A relaxation stops, often at its first step in the second functional, once it is predicted to gain under 4 meV more in the first or 8 meV in the second, and that gain is counted. One that runs out of steps may have up to 50 meV left. The size correction (after Kumagai and Oba) uses a static permittivity of 10.9 to 17.2 by axis, from our DFT code's perturbation theory with r²SCAN. That functional gives this crystal a direct gap of only 0.53 eV, so the permittivity is a rough one, from a coarse k-mesh that avoids the points of high symmetry.", "VASP then ran HSE06 on seven of the defect's structures and on the perfect cell, with the atoms held. Those are the states that were stable in r²SCAN or might become so, and the hybrid hasn't tested any other charge. The valence-band top is the perfect cell's highest level, moved by r²SCAN's step from its k-point to the true top, and the gap of 1.3 eV is HSE06's by our DFT code. These values leave out spin–orbit coupling, which hardly changes the ground state's gap.", "The remaining notes are on the crystal's structure and ground state.", "r²SCAN puts Cu's and Ag's filled d levels too high, so such a compound's gap is typically 0.6 to 1.1 eV too narrow, and can close."], "caution": "Some of these results are doubtful; see the notes after them.", "values": {"host_band_gap_eV": 1.32, "stable_charges": [2, 0, -2, -3], "further_charges_may_be_stable": true, "transition_levels": [{"charges": "+2/0", "above_valence_band_eV": 0.49, "below_conduction_band_eV": 0.82}, {"charges": "0/-2", "above_valence_band_eV": 0.92, "below_conduction_band_eV": 0.39}, {"charges": "-2/-3", "above_valence_band_eV": 1.1, "below_conduction_band_eV": 0.22}]}, "structure": {"cell": {"a": 7.92, "b": 7.962, "c": 10.574}, "sites": [["Cu", "8b", 0.25, 0.25, 0], ["Hg", "4a", 0, 0, 0.2376], ["Si", "4a", 0, 0, 0.7272], ["Se", "8c", 0, 0.2195, 0.8681], ["S", "8d", 0.2167, 0, 0.6043]], "relaxed_in": "r²SCAN", "starting_structure": "a calculated one from the Open Quantum Materials Database"}, "ground_state": {"method": "r²SCAN", "program": "our DFT code", "energy_above_hull_meV_per_atom": 23, "magnetic_order": "none"}, "notes_on_the_results": {"notes": ["As the Fermi level rises through the gap, the defect's charge goes from +2 to 0, then −2, then −3. (+2/0) lies 0.49 eV above the valence-band top and 0.82 eV below the conduction-band bottom. It takes more than one electron at once (negative U), and there the charge +1 lies 0.13 eV higher. (0/−2) lies 0.92 eV above the valence-band top and 0.39 eV below the conduction-band bottom. It takes more than one electron at once, but there the charge −1 lies 0.07 eV higher, so near that a negative U isn't shown. (−2/−3) lies 1.10 eV above the valence-band top and 0.22 eV below the conduction-band bottom.", "Counting from the valence-band top, the study from r²SCAN's energies, in the same gap, has (+2/0) at 0.32 eV; (0/−1) at 1.08 eV; (−1/−2) at 1.22 eV; (−2/−4) at 1.24 eV.", "At a charge of −3, with one unpaired electron and 43% of the atoms' spin on two Se, its 2 nearest S (at first 2.15 Å away) move by under 0.05 Å on average, and its 2 nearest Se (at first 2.30 Å away) move about 0.1 Å inwards. At a charge of −2, its 2 nearest S (at first 2.15 Å away) move by up to 0.3 Å inwards, and its 2 nearest Se (at first 2.30 Å away) move by 0.1 to 0.6 Å inwards, and one S and one Se have formed a bond of 2.29 Å. At a charge of 0, one Se atom nearby moves 2.3 Å, into the empty site, and then has 2 S at 2.26 to 2.37 Å and 1 Se at 2.65 Å. At a charge of +2, one Se atom nearby moves 2.1 Å, into the empty site, and then has 2 S at 2.24 to 2.34 Å and 1 Se at 2.49 Å.", "At a charge of −2 or above, the vacancy's holes can bond the anions around it in many ways. So further starting structures brought those anions together, or moved one towards the empty site. The most promising new structures, if any, were also relaxed in r²SCAN, and count where it finds them clearly lower. A still lower one isn't ruled out. That near the conduction-band bottom, and at so high a charge, (−2/−3) may not lie in the gap at all, given the error of the correction for the cell's size.", "At a charge of 0 and +2 it has in effect become Se on Si's site beside a vacancy of Se. No barrier to that change was calculated, so a plain vacancy may persist, with other levels. Only the nearest neighbours are listed, so longer bonds may be left out."], "on_the_method": {"known_error": "This sort of defect wasn't checked systematically, but donors' levels deeper than 0.1 eV were 0.3 eV from measured ones on average, and anion vacancies' 0.5 eV."}}, "run_times": {"this_property": ["Our DFT code, r²SCAN single point (8 atoms, 4×4×4 k-mesh): 5 s on 4 vCPUs (AMD EPYC).", "Our DFT code, HSE06 single point with band energies (8 atoms, 5×5×5 k-mesh, bands at 2 k-points): 83 s on 16 vCPUs (AMD EPYC).", "Our DFT code, r²SCAN single point with band energies (8 atoms, 5×5×5 k-mesh, bands at 4 k-points): 11 s on 4 vCPUs (AMD EPYC).", "Our DFT code, r²SCAN DFPT permittivity and Born charges with their ground state (8 atoms, 4×4×4 k-mesh): 7.1 min on 4 vCPUs (AMD EPYC).", "Our DFT code, r²SCAN DFPT Γ-point phonons with their ground state (8 atoms, 4×4×4 k-mesh): 27 s on 16 vCPUs (AMD EPYC).", "pydefect, finite-size charge corrections, 66 runs: 2 to 5 s each on 4 vCPUs (AMD EPYC), summing to 2.3 min.", "Its runs, timed or not, include those on the perfect crystal, and the semilocal search for the defect's structures."]}}